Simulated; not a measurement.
{"formula": "CsBiCr2O8", "space_group": "C2/m", "property": "electric field gradients and quadrupole couplings", "method": {"name": "r²SCAN", "program": "dft", "known_error": "In our tests on 74 crystals, 83 quadrupole couplings of various elements lay typically 10% from the measured ones, and within 25% four times in five, though small ones can be far off."}, "notes": ["The gradients are for atoms at rest. Vzz is the tensor's principal value of largest size. A coupling is the size of eQVzz/h, for the isotope's tabulated quadrupole moment Q (Stone, IAEA, INDC(NDS)-0833, 2021, and for Bi arXiv:2503.19488). A site's number counts its element's sites in the structure's order. The gradients are calculated with harder PAW data than usual, which can change the gradients at elements other than Bi by about a tenth.", "Spin–orbit coupling is left out, which can move the gradients at and beside Bi. In our tests it moved some heavy elements' by next to nothing, and Bi's in Bi₂Se₃ by over half.", "The remaining notes are on the crystal's structure and ground state.", "The gap in r²SCAN is typically 20 to 30% too narrow, by our tests.", "With spin–orbit coupling a gap in r²SCAN is usually too narrow, so it needn't be nearer the real one than the gap without."], "caution": "Some of these results are doubtful; see the notes after them.", "values": {"sites": {"Cs": {"Vzz_1e21_V_per_m2": -9.16, "asymmetry": 0.43, "isotope": "133Cs", "quadrupole_coupling_size_MHz": 0.759, "highest_NQR_line_MHz": 0.16}, "Bi": {"Vzz_1e21_V_per_m2": 3.9, "asymmetry": 0.27, "Vzz_axis": "at 35° to its shortest bond (to O)", "isotope": "209Bi", "quadrupole_coupling_size_MHz": 39.8, "highest_NQR_line_MHz": 6.6}, "Cr": {"Vzz_1e21_V_per_m2": -1.08, "asymmetry": 1.0, "isotope": "53Cr", "quadrupole_coupling_size_MHz": 3.92, "highest_NQR_line_MHz": 2.26}, "O1": {"Vzz_1e21_V_per_m2": 4.54, "asymmetry": 0.27, "isotope": "17O", "quadrupole_coupling_size_MHz": 2.81, "highest_NQR_line_MHz": 0.831}, "O2": {"Vzz_1e21_V_per_m2": 1.97, "asymmetry": 0.17, "isotope": "17O", "quadrupole_coupling_size_MHz": 1.22, "highest_NQR_line_MHz": 0.364}, "O3": {"Vzz_1e21_V_per_m2": 4.98, "asymmetry": 0.53, "isotope": "17O", "quadrupole_coupling_size_MHz": 3.08, "highest_NQR_line_MHz": 0.881}}}, "structure": {"cell": {"a": 9.002, "b": 5.859, "c": 8.824, "beta": 97.38}, "sites": [["Cs", "2a", 0, 0, 0], ["Bi", "2c", 0, 0, 0.5], ["Cr", "4i", 0.3909, 0, 0.7034], ["O", "4i", 0.2581, 0, 0.5562], ["O", "4i", 0.3228, 0, 0.862], ["O", "8j", 0.0049, 0.2671, 0.3059]], "relaxed_in": "r²SCAN", "starting_structure": "a guess, made by putting other elements into another crystal's structure, and relaxing or resizing it with learned potentials"}, "ground_state": {"method": "r²SCAN", "program": "dft", "energy_above_hull_meV_per_atom": 0, "magnetic_order": "none"}, "notes_on_the_results": {"notes": ["By Löwdin's projections, Bi's p orbital along the axis of Vzz holds 0.46 electrons, and the two across it 0.47 each on average. These counts move charge from anions to cations, so they compare only between sites with like neighbours, and to about 0.03 electron. In our tests an imbalance of under 0.2 electron followed the gradient poorly.", "Where the asymmetry is near 1, Vzz's sign and axis say little."]}, "run_times": {"this_property": ["r²SCAN single point with electric field gradients (12 atoms, 192 k-points, 800 eV cutoff): 57 s on 4 vCPUs (Intel Xeon).", "r²SCAN single point (12 atoms, 192 k-points): 25 s on 4 vCPUs (Intel Xeon).", "Together these used 5.5 vCPU-minutes."]}}